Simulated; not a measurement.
{"formula": "MgGa2SiN4", "space_group": "I-42m", "property": "surface energy and band edges", "of": {"face": "(1 1 2)", "terminations": ["N, with MgGa2Si at 1.75 Å beneath it as cut", "2 N, with N at 0.10 Å beneath it as cut"]}, "method": {"name": "r²SCAN on a slab", "program": "dft"}, "notes": ["The cut parts a slightly buckled plane of atoms, and a face that ends in the whole plane can have very different values.", "The cut breaks 11.7 Ga–N (1.95 Å) and 5.8 Mg–N (2.06 Å) bonds per nm², for the two new faces together.", "The slab's two sides differ, so its energy and stress are their means, and any pair of numbers is in the order of the terminations.", "The slab is bare and stoichiometric. A learned potential (PET-OMat) chose its cut.", "The remaining notes are on the crystal's structure and ground state.", "The gap in r²SCAN is typically 20 to 30% too narrow, by our tests."], "caution": "Some of these results are doubtful; see the notes after them.", "values": {"mean_surface_energy_J_per_m2": null, "ionisation_energy_eV": null, "electron_affinity_eV": null}, "structure": {"cell": {"a": 4.538, "c": 8.505}, "sites": [["Mg", "2a", 0, 0, 0], ["Ga", "4d", 0, 0.5, 0.25], ["Si", "2b", 0, 0, 0.5], ["N", "8i", 0.2211, 0.2211, 0.3793]], "relaxed_in": "r²SCAN", "starting_structure": "a calculated one from the Alexandria database", "slab": {"atoms": 48, "thickness_A": 15.4, "surface_cell": {"a": 5.33, "b": 6.42, "gamma": 90.0}}}, "ground_state": {"method": "r²SCAN", "program": "dft", "energy_above_hull_meV_per_atom": 29, "magnetic_order": "none"}, "notes_on_the_results": {"notes": ["As cut, the slab has an electric field inside, from a polar cut or from charge that passes between its sides, and it wasn't relaxed. Another termination of this face needn't have one. Such a field tilts a slab's levels, and makes its energy depend on its thickness. So its figures are unreliable, and none is given as a value."], "on_the_method": {"known_error": "None applies, since it gives no value."}}, "run_times": {"this_property": ["The learned potential PET-OMat, first guess at the structure, which DFT may not use (8 atoms): 9 s on 4 vCPUs (AMD EPYC).", "The learned potential PET-OMat, screening and relaxations of candidate slabs, 4 runs (at most 128 atoms): from 50 s (1 face) to 11 min (13 faces) on 16 vCPUs, summing to 15 min.", "r²SCAN single point, 3 runs (cell with vacuum): from 15 s (48 atoms, 16 k-points) to 32 s (88 atoms, 10 k-points) on 16 vCPUs, summing to 76 s.", "r²SCAN single point, 9 runs: from 7 s (16 atoms, 90 k-points) to 3.2 min (48 atoms, 99 k-points, cell with vacuum) on 4 vCPUs, summing to 8.1 min.", "r²SCAN relaxation in a fixed cell, 2 runs (cell with vacuum, 5 steps): 54 s (32 atoms, 16 k-points) and 57 s (56 atoms, 8 k-points) on 4 vCPUs (AMD EPYC).", "r²SCAN relaxation in a fixed cell, 2 runs (cell with vacuum, 5 steps): 21 s (48 atoms, 16 k-points) and 45 s (88 atoms, 8 k-points) on 16 vCPUs (AMD EPYC).", "r²SCAN single point with band energies, 3 runs (cell with vacuum): from 19 s (48 atoms, 16 k-points, bands at 24 k-points) to 2.3 min (80 atoms, 15 k-points, bands at 18 k-points) on 16 vCPUs, summing to 4.6 min.", "HSE06 single point with band energies (8 atoms, 75 k-points, bands at 3 k-points): 16 s on 16 vCPUs (Intel Xeon).", "r²SCAN single point with band energies (8 atoms, 75 k-points, bands at 1 k-point): 6 s on 4 vCPUs (Intel Xeon 6975P-C).", "r²SCAN single point, 5 runs: from 12 s (8 atoms, 120 k-points) to 2.0 min (8 atoms, 2,244 k-points) on 4 vCPUs (Intel Xeon), summing to 3.7 min.", "r²SCAN single point, 4 runs (cell with vacuum): from 11 s (48 atoms, 15 k-points) to 60 s (40 atoms, 132 k-points) on 16 vCPUs, summing to 2.7 min.", "HSE06 single point, 3 runs (cell with vacuum): from 27 s (32 atoms, 9 k-points) to 86 s (56 atoms, 3 k-points) on 16 vCPUs, summing to 2.5 min.", "r²SCAN relaxation in a fixed cell, 2 runs (8 k-points, cell with vacuum): 26 s (80 atoms, 6 steps) and 46 s (48 atoms, 5 steps) on 16 vCPUs.", "Together these used 8.5 vCPU-hours.", "These runs were for 5 cuts of its faces together."]}}